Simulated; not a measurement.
{"formula": "Ca2Pt4InSb3", "space_group": "P-4m2", "property": "relaxed structure and formation energy", "method": {"name": "r²SCAN", "program": "our DFT code", "known_error": "On compounds other than oxides and halides in our tests, it missed measured formation enthalpies by 0.06 eV per atom and volumes by 1.6% on average. Its competing phases and elements may have used any of our builds. Put on one zero, their energies agreed within 0.13 meV per atom in nine of ten, but about one magnetic run in fifty ended in another state."}, "notes": ["A learned potential took the relaxation's first steps, and DFT finished it. No distortion of lower symmetry was looked for, except any that an order of spins or orbitals brings, so the crystal may be unstable against one.", "The values with spin–orbit coupling rest on a further run, with no atom moved. All the others leave it out. In our tests on six compounds, our DFT code and VASP differed by 0.01 eV per atom on average in the coupling's effect on the formation energy.", "The hull is built from a list of measured and predicted phases of these elements, in the same method. Most of those were relaxed by a learned potential and then loosely by DFT, which in a few left the potential's cell as it was.", "In our tests the cohesive energies of 22 transition metals missed by 0.4 eV per atom on average, and a compound carries its elements' errors in proportion.", "The states at the Fermi level are averaged over about 0.1 eV.", "A label such as Pt1 counts that element's sites, in the structure's order.", "Our list of phases has no other structure of this formula, so none was compared."], "structure": {"cell": {"a": 4.531, "c": 10.866}, "sites": [["Ca", "2g", 0, 0.5, 0.2356], ["Pt", "1a", 0, 0, 0], ["Pt", "1b", 0.5, 0.5, 0], ["Pt", "2g", 0, 0.5, 0.633], ["In", "1c", 0.5, 0.5, 0.5], ["Sb", "1d", 0, 0, 0.5], ["Sb", "2g", 0, 0.5, 0.8702]], "relaxed_in": "r²SCAN", "before_relaxation": {"source": "a calculated one from the Alexandria database", "space_group": "P-4m2", "cell": {"a": 4.566, "c": 10.967}, "sites": [["Ca", "2g", 0, 0.5, 0.2349], ["Pt", "1a", 0, 0, 0], ["Pt", "1b", 0.5, 0.5, 0], ["Pt", "2g", 0, 0.5, 0.6346], ["In", "1c", 0.5, 0.5, 0.5], ["Sb", "1d", 0, 0, 0.5], ["Sb", "2g", 0, 0.5, 0.8709]]}}, "values": {"formation_energy_eV_per_atom": -0.798, "energy_above_hull_meV_per_atom": 85, "cohesive_energy_eV_per_atom": 4.49, "band_gap_eV": 0.0, "states_at_fermi_level_per_eV_per_atom": 0.48, "unenhanced_sommerfeld_coefficient_mJ_per_K2_per_mol_of_atoms": 1.13, "density_g_per_cm3": 9.98, "volume_Å3_per_atom": 22.31, "magnetic_order": "none", "formation_energy_with_spin_orbit_eV_per_atom": -0.768, "band_gap_with_spin_orbit_eV": 0.0, "states_at_fermi_level_with_spin_orbit_per_eV_per_atom": 0.48, "dimensions_of_bonding": 3, "is_polar": false, "nearest_neighbours_Å": {"Pt–Sb": 2.58, "Pt–In": 2.69, "Ca–Sb": 3.4}, "neighbours": {"Ca": "6 Sb (4 at 3.40 and 2 at 3.66 Å), 8 Pt (4 at 3.42 and 4 at 3.51 Å) and 2 In at 3.66 Å [1 more Sb at 3.97 Å]", "Pt1 and Pt2": "4 Sb at 2.67 Å, 4 Pt at 3.20 Å and 4 Ca at 3.42 Å", "Pt3": "3 Sb (1 at 2.58 and 2 at 2.69 Å), 2 In at 2.69 Å and 4 Ca at 3.51 Å", "In": "4 Pt at 2.69 Å, 4 Sb at 3.20 Å and 4 Ca at 3.66 Å [distorted cuboctahedron]", "Sb1": "4 Pt at 2.69 Å, 4 In at 3.20 Å and 4 Ca at 3.66 Å [distorted cuboctahedron]", "Sb2": "5 Pt (1 at 2.58 and 4 at 2.67 Å) and 4 Ca at 3.40 Å [1 more Ca at 3.97 Å]"}, "lowest_mixture_of_other_formulas": [{"formula": "CaPtSb", "space_group": "Pnma", "share_of_atoms": 0.55, "formation_energy_eV_per_atom": -1.086, "structure_is_from": "the Materials Project"}, {"formula": "Pt3In2Sb", "space_group": "Cmcm", "share_of_atoms": 0.3, "formation_energy_eV_per_atom": -0.605, "structure_is_from": "Alexandria"}, {"formula": "PtSb2", "space_group": "Pa-3", "share_of_atoms": 0.1, "formation_energy_eV_per_atom": -0.53, "structure_is_from": "the Materials Project"}, {"formula": "CaPt2", "space_group": "Fd-3m", "share_of_atoms": 0.05, "formation_energy_eV_per_atom": -1.024, "structure_is_from": "the Materials Project"}], "energy_above_that_mixture_meV_per_atom": 85}, "notes_on_the_results": {"notes": ["The formation energy is relative to fcc Ca, fcc Pt, tetragonal In and rhombohedral Sb.", "No lower state came from starting with parallel or opposed spins."]}, "run_times": {"relaxation_and_ground_state": ["The learned potential PET-MAD, first guess at the structure, which DFT may not use (10 atoms): 11 s on 4 vCPUs (Intel Xeon).", "Our DFT code, r²SCAN single point, 8 runs: from 10 s (10 atoms, 144 k-points, light settings) to 69 s (20 atoms, 72 k-points, spin-polarised, light settings) on 4 vCPUs, summing to 3.5 min.", "Our DFT code, r²SCAN single point, 2 runs (20 atoms, 72 k-points, spin-polarised, light settings): 28 to 42 s each on 16 vCPUs.", "Our DFT code, r²SCAN relaxation (10 atoms, 196 k-points, 5 steps): 9 s on 16 vCPUs (AMD EPYC).", "Our DFT code, r²SCAN single point with band energies (10 atoms, 196 k-points, bands at 121 k-points): 19 s on 16 vCPUs (Intel Xeon).", "Our DFT code, r²SCAN single point with density of states (10 atoms, 147 k-points, 1,176-point k-mesh for the density of states): 38 s on 16 vCPUs (Intel Xeon).", "Our DFT code, r²SCAN+SOC single point with density of states (10 atoms, 147 k-points, 1,176-point k-mesh for the density of states): 39 s on 16 vCPUs (AMD EPYC).", "Together these used 61 vCPU-minutes."]}}